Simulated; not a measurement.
{"formula": "La3Pt4Sn4", "space_group": "Immm", "property": "relaxed structure and formation energy", "method": {"name": "r²SCAN", "program": "our DFT code", "known_error": "On alloys and other crystals with few anions or none in our tests, it missed measured formation enthalpies by 0.05 eV per atom and volumes by 1.5% on average. Its competing phases and elements may have used any of our builds. Put on one zero, their energies agreed within 0.13 meV per atom in nine of ten, but about one magnetic run in fifty ended in another state."}, "notes": ["A learned potential took the relaxation's first steps, and DFT finished it. No distortion of lower symmetry was looked for, except any that an order of spins or orbitals brings, so the crystal may be unstable against one.", "The values with spin–orbit coupling rest on a further run, with no atom moved. All the others leave it out. In our tests on six compounds, our DFT code and VASP differed by 0.01 eV per atom on average in the coupling's effect on the formation energy.", "The hull is built from a list of measured and predicted phases of these elements, in the same method. Most of those were relaxed by a learned potential and then loosely by DFT, which in a few left the potential's cell as it was.", "In our tests the cohesive energies of 22 transition metals missed by 0.4 eV per atom on average, and a compound carries its elements' errors in proportion.", "The states at the Fermi level are averaged over about 0.1 eV.", "A label such as La1 counts that element's sites, in the structure's order.", "The formation energy is relative to double hcp La, fcc Pt and grey Sn.", "Our list of phases has no other structure of this formula, so none was compared.", "r²SCAN puts grey tin, the reference for Sn, about 0.1 eV per atom too far below white tin, the metal (against the real difference in Mehl et al., arXiv:2010.07168). So a metal's formation energy can be about 0.1 eV too high for each Sn atom, as our fit to measured intermetallics also finds, with a wide scatter. That changes its energy above the hull only where elemental Sn is a competing phase."], "structure": {"cell": {"a": 4.345, "b": 7.611, "c": 15.434}, "sites": [["La", "2a", 0, 0, 0], ["La", "4j", 0.5, 0, 0.3833], ["Pt", "4h", 0, 0.1974, 0.5], ["Pt", "4i", 0, 0, 0.2191], ["Sn", "8l", 0, 0.3003, 0.3303]], "relaxed_in": "r²SCAN", "before_relaxation": {"source": "a calculated one from the Alexandria database", "space_group": "Immm", "cell": {"a": 4.374, "b": 7.634, "c": 15.475}, "sites": [["La", "2a", 0, 0, 0], ["La", "4j", 0.5, 0, 0.3832], ["Pt", "4h", 0, 0.1959, 0.5], ["Pt", "4i", 0, 0, 0.2183], ["Sn", "8l", 0, 0.2996, 0.3304]]}}, "values": {"formation_energy_eV_per_atom": -1.03, "energy_above_hull_meV_per_atom": 53, "cohesive_energy_eV_per_atom": 5.35, "band_gap_eV": 0.0, "states_at_fermi_level_per_eV_per_atom": 0.59, "unenhanced_sommerfeld_coefficient_mJ_per_K2_per_mol_of_atoms": 1.39, "density_g_per_cm3": 10.88, "volume_Å3_per_atom": 23.2, "magnetic_order": "none", "formation_energy_with_spin_orbit_eV_per_atom": -1.013, "band_gap_with_spin_orbit_eV": 0.0, "states_at_fermi_level_with_spin_orbit_per_eV_per_atom": 0.57, "dimensions_of_bonding": 3, "is_polar": false, "nearest_neighbours_Å": {"Pt–Sn": 2.73, "La–Pt": 3.17}, "neighbours": {"La1": "6 Pt (4 at 3.17 and 2 at 3.38 Å) and 8 Sn at 3.73 Å", "La2": "6 Pt (4 at 3.20 and 2 at 3.34 Å), 6 Sn (4 at 3.26 and 2 at 3.63 Å) and 1 La at 3.60 Å", "Pt1": "2 Sn at 2.73 Å, 1 Pt at 3.01 Å and 6 La (2 at 3.17 and 4 at 3.20 Å)", "Pt2": "6 Sn (4 at 2.76 and 2 at 2.86 Å) and 3 La (2 at 3.34 and 1 at 3.38 Å)", "Sn": "4 Pt (1 at 2.73, 2 at 2.76 and 1 at 2.86 Å), 3 Sn (1 at 3.04 and 2 at 3.38 Å) and 5 La (2 at 3.26, 1 at 3.63 and 2 at 3.73 Å)"}, "lowest_mixture_of_other_formulas": [{"formula": "LaPtSn", "space_group": "P-62m", "share_of_atoms": 0.545, "formation_energy_eV_per_atom": -1.159, "structure_is_from": "the Materials Project"}, {"formula": "LaPt2Sn2", "space_group": "P2_1/c", "share_of_atoms": 0.455, "formation_energy_eV_per_atom": -0.991, "structure_is_by_analogy": true}], "energy_above_that_mixture_meV_per_atom": 53}, "notes_on_the_results": {"notes": ["The relaxed crystal is itself among the listed phases, one from Alexandria.", "No lower state came from starting with parallel or opposed spins."]}, "run_times": {"relaxation_and_ground_state": ["The learned potential PET-MAD, first guess at the structure, which DFT may not use (11 atoms): 12 s on 4 vCPUs (Intel Xeon).", "Our DFT code, r²SCAN single point, 8 runs (11 atoms): from 13 s (135 k-points, light settings) to 37 s (135 k-points, spin-polarised, light settings) on 4 vCPUs (AMD EPYC), summing to 3.0 min.", "Our DFT code, r²SCAN single point, 4 runs: from 11 s (11 atoms, 384 k-points) to 21 s (22 atoms, 64 k-points, spin-polarised, light settings) on 16 vCPUs (AMD EPYC), summing to 64 s.", "Our DFT code, r²SCAN relaxation (11 atoms, 160 k-points, 5 steps): 11 s on 16 vCPUs (AMD EPYC).", "Our DFT code, r²SCAN single point with band energies (11 atoms, 192 k-points, bands at 175 k-points): 20 s on 16 vCPUs (AMD EPYC).", "Our DFT code, r²SCAN single point with density of states (11 atoms, 80 k-points, 640-point k-mesh for the density of states): 12 s on 16 vCPUs (AMD EPYC).", "Our DFT code, r²SCAN+SOC single point with density of states (11 atoms, 80 k-points, 640-point k-mesh for the density of states): 33 s on 16 vCPUs (AMD EPYC).", "Together these used 50 vCPU-minutes."]}}